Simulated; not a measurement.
{"formula": "Li4Mn3SnO8", "space_group": "C2/m", "property": "band gap", "method": {"name": "HSE06, without phonons or spin–orbit coupling, but for the values that name the coupling", "program": "dft", "known_error": "In our tests on 44 magnetic insulators of 3d metals, HSE06 missed the measured gap, mostly an edge of absorption, by 0.7 eV on average, and was usually too wide."}, "notes": ["That is with the moments along c, and is only an estimate, since a magnet's band edges may be other states in the two methods.", "The remaining notes are on the crystal's structure and ground state.", "r²SCAN+U can choose the wrong magnetic order, or give one to a crystal that really has none."], "caution": "The crystal's structure or ground state is in some doubt; see the notes after the results.", "values": {"band_gap_eV": 2.1, "gap_type": null, "least_direct_gap_eV": null, "band_gap_with_spin_orbit_eV": 2.1, "sizes_of_the_largest_moments_within_atomic_spheres_μB": {"Mn": 4.21, "O": 0.12}}, "structure": {"cell": {"a": 10.219, "b": 6.153, "c": 6.084, "beta": 125.09}, "sites": [["Li", "2a", 0, 0, 0], ["Li", "2b", 0, 0.5, 0], ["Li", "4f", 0.25, 0.25, 0.5], ["Mn", "2c", 0, 0, 0.5], ["Mn", "4e", 0.25, 0.25, 0], ["Sn", "2d", 0, 0.5, 0.5], ["O", "4i", 0.2539, 0, 0.8051], ["O", "4i", 0.2561, 0, 0.2814], ["O", "8j", 0.0153, 0.2594, 0.7566]], "relaxed_in": "r²SCAN+U (U = 1.7 eV on Mn)", "starting_structure": "a calculated one from the Materials Project"}, "ground_state": {"method": "r²SCAN+U", "program": "dft", "energy_above_hull_meV_per_atom": 48, "band_gap_eV": 0.81, "band_gap_with_spin_orbit_eV": 0.81, "magnetic_order": "antiferromagnetic", "kind_of_order_is_decided_in_this_method": false}, "notes_on_the_results": {"notes": ["Whether the gap is direct is left open, since the calculated cell, of 32 atoms, is nearly 8 copies of a smaller one, whose bands it folds together.", "Spin–orbit coupling doesn't change the gap in r²SCAN+U on this structure, and so is taken not to change HSE06's.", "The remaining notes are on the crystal's structure and ground state.", "The magnetic order is undecided, since the lowest states are too close to rank with confidence.", "The gap depends on the order: in r²SCAN+U and on the same k-points, another state, with a net moment of 3.0 μB per formula unit, has a gap that is 0.13 eV narrower."]}, "run_times": {"this_property": ["HSE06 single point with band energies (32 atoms, 24 k-points, bands at 4 k-points, spin-polarised): 78 s on 16 vCPUs (Intel Xeon)."]}}